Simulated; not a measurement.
{"film": "amorphous In–Ga oxide (In:Ga = 2:1)", "defect": "one H in an oxygen vacancy", "method": "Plane-wave PAW DFT in VASP 6.6.1, with the potentials In_d, Ga_d_GW, Zn, O and H, at 450 eV, in a periodic amorphous cell of about 72 metal atoms, made self-consistent at the one k-point (¼, ¼, ¼). Each run begins with a rough one in PBEsol, which in a charged cell gives a BRMIX warning, as it starts from neutral atoms. Every run is a single point at a structure that r²SCAN relaxed in our DFT code, in a cell that a learned potential had quenched. A defect's structure is a minimum from a search about one site. It needn't be the lowest there, nor its charge the stable one. The cell has one defect for about 100 O, and a uniform background cancels any charge. Its O are matched to the perfect film's by the least movement, which also names any vacant site, and a distance from the defect is from the nearest of that site and its H. r²SCAN and LAK are meta-GGAs, and HSE06 is a screened hybrid. A shift is a core electron's binding energy, as XPS sees it, less its element's mean in the perfect cell. An initial-state shift has no hole, and is that of the depth of r²SCAN's 1s level, for the metals too. A shift with the hole comes from the cost in total energy of taking an electron from one atom's O 1s, In 3d, Ga 2p or Zn 2p shell and out of the cell, while the valence electrons relax, without spin, and the atoms and the other core electrons are held. That cost less the 1s level's depth is set against its mean over eight O, or two atoms of that metal, drawn at random from the perfect cell, and the difference is added to the initial-state shift. A defect's cell is aligned with the perfect one on the levels of the half of the atoms that lie furthest from the defect. The atoms described are any hydroxyl's O, the nearest metal to any H on metal and, where electrons are trapped, the nearby metal or pair of metals whose spheres gain most s electrons in r²SCAN. Beside an H, those must also match the metals that hold the electrons in our DFT code. If that leaves no O or no metal, the most changed one is added, which is that within 4 Å whose 1s level the defect moves most, up or down. In, Ga and Zn count as bonded to O within 2.65, 2.35 and 2.5 Å, and to H within 2.45, 2.2 and 2.25, and H to O within 1.3.", "film's_making": "The film is modelled by 8 cubic, periodic and stoichiometric cells of 180 atoms, with no surface and no hydrogen of their own. A learned potential cooled each from a melt, at 10 K/ps from 1,900 to 700 K, at no pressure. r²SCAN relaxed the cells to zero pressure, though a cube keeps a shear stress of about 1 GPa, and aged them: it put a vacancy (neutral, and +2) or a proton at each O, or a hydride beside each metal atom, relaxed, undid that and relaxed again, and kept any form that was over 0.04 eV lower with no O–O or metal–metal bond. A wider search can still find lower ones. A sputtered or ALD film isn't made so, and its structure may differ.", "known_errors": "An initial-state shift can have the wrong sign beside a defect: in our first 450 or so defects, r²SCAN's hole added 0.4 to 1.0 eV at a hydroxyl, and took 0.3 to 1.0 eV from a metal with trapped electrons, 0.2 ± 0.1 from a hydride's metal and 0.1 ± 0.2 from an O beside a vacancy. Beside a charged defect that was alone, with no free carriers, the shifts would be roughly 0.2 eV higher for each positive charge and lower for each negative one, which can be 100% of them, and that isn't added. The few drawn atoms leave the zero of the shifts with a hole unsure by about 0.04 eV, or 8% of a shift of 0.5 eV. In five defects' cells, a cutoff of 600 eV or four k-points moved r²SCAN's shifts by at most 0.01 eV, or 2% of their mean size. Between gases, such shifts were within about 5% of those of PySCF with all electrons, though each metal had only two or three gases. No larger cell was tried, and no second code has repeated a film.", "lab_check": "Against hydroxyls' measured O 1s shifts in eight crystalline hydroxides and oxyhydroxides, r²SCAN's were 14% (0.16 eV) off on average, mostly too small, which passes our bar of 25%. LAK's and HSE06's were 12% off. In amorphous InGaZnO₄, ZnGa₂O₄ and ZnAl₂O₄, seven separations of O 1s from a metal's line, less the same in that metal's own oxide, were 92% (0.23 eV) off in r²SCAN, which misses that bar, though the sources themselves scatter by 0.1 to 0.3 eV. The shifts of metal–metal bonds in GaSe and InSe had the right sign and were 33% too small, but are too few for a test. No shift at a vacancy or a hydride was checked.", "series": "XPS shifts: single H atoms in oxygen vacancies in amorphous In–Ga oxide (In:Ga = 2:1)", "cell": {"name": "cell 5, site 131", "atoms_with_no_defect": "In48 Ga24 O108", "side_Å": 13.2, "film's_density_g/cm³": 6.44}, "charge": "+1", "hydrogen_is": "H on metal", "metals_about_the_vacant_site_in_the_perfect_film": "In3Ga", "atoms_within_4_Å_of_the_defect_or_described_below,_by_their_numbers_in_this_cell,_xyz_in_Å": "the vacant site: -0.15 0.34 -0.34; H 179: 0.00 0.00 0.00; In 29: -1.35 -0.78 1.06; In 19: 1.33 1.04 1.11; O 88: -0.10 0.63 -2.45; In 43: 1.03 -0.88 -1.71; Ga 59: -0.37 2.20 -1.65; O 125: 0.59 2.73 -0.15; O 139: -0.05 0.09 2.58; O 161: 2.56 0.29 -0.61; O 89: 1.19 -2.46 -0.49; O 164: -2.83 0.62 0.51; O 149: -1.68 -2.48 -0.39; O 72: -0.16 -2.65 1.85; O 87: 2.57 -0.53 2.11; O 144: -1.20 2.54 2.20; O 104: -2.05 2.86 -1.97; Ga 48: -0.17 -3.59 0.23; O 75: -0.39 -2.02 -3.12; O 160: -2.76 -0.56 -2.82; In 31: 1.16 -1.61 3.27; Ga 63: -2.97 2.14 1.77; O 102: -2.91 -1.85 1.98; O 129: 0.52 3.27 -2.96", "atoms": [{"line": "O 1s of atom 129", "is": "the most changed O within 4 Å", "neighbours_(and_how_many_O_each_metal_has)": "Ga at 1.88 Å (4 O), Ga at 1.91 Å (4 O), In at 2.30 Å (6 O), In at 2.34 Å (6 O)", "from_the_defect_Å": 3.99, "in_the_perfect_film": "Ga at 1.97 Å (5 O), In at 2.17 Å (6 O), Ga at 2.18 Å (5 O), In at 2.19 Å (7 O)", "moved_from_there_Å": 0.28, "initial-state_shift_in_r²SCAN_eV": 0.39, "of_which_the_change_from_the_perfect_film_eV": 0.51, "shift_with_the_hole_eV": {"r²SCAN": 0.5, "LAK": 0.5, "HSE06": 0.52}}, {"line": "In 3d of atom 29", "is": "the nearest metal to an H on metal", "neighbours": "O at 2.10, 2.11, 2.17, 2.27 and 2.35 Å; H at 1.89 Å; nearest metal Ga at 3.16 Å", "from_the_defect_Å": 1.89, "in_the_perfect_film": "O at 2.11, 2.11, 2.12, 2.17, 2.25 and 2.39 Å; nearest metal Ga at 3.15 Å", "moved_from_there_Å": 0.12, "initial-state_shift_in_r²SCAN_eV": 0.18, "of_which_the_change_from_the_perfect_film_eV": 0.38, "shift_with_the_hole_eV": {"r²SCAN": 0.03, "LAK": 0.03, "HSE06": 0.02}}], "other_atoms_within_4_Å": {"columns": "the atom (and its neighbours), its distance from the defect in Å, its initial-state shift in r²SCAN, and the change in that from the perfect film, in eV", "rows": ["In 19 (5 O and 1 H, was 6 O) 2.02 0.45 0.39", "O 88 (In2Ga, was In2Ga2) 2.13 0.01 -0.08", "In 43 (5 O and 1 H, was 6 O) 2.18 0.06 0.35", "Ga 59 (4 O, was 5 O) 2.29 0.13 0.05", "O 125 (In3Ga) 2.51 0.66 0.35", "O 139 (In4) 2.58 -0.08 0.12", "O 161 (In3Ga) 2.65 0.47 0.20", "O 89 (In2Ga) 2.77 -0.15 0.30", "O 164 (InGa2) 2.83 -0.03 0.29", "O 149 (In3Ga) 3.02 0.26 0.14", "O 72 (In3Ga) 3.24 0.11 0.12", "O 87 (In4) 3.37 -0.01 0.10", "O 144 (In2Ga) 3.52 -0.34 0.05", "O 104 (In2Ga) 3.56 0.40 0.18", "Ga 48 (5 O) 3.60 -0.04 0.14", "O 75 (In4) 3.66 -0.14 -0.04", "O 160 (In3) 3.72 -0.69 0.05", "In 31 (6 O) 3.82 -0.22 0.06", "Ga 63 (5 O) 3.96 -0.17 0.05", "O 102 (In4) 3.98 0.02 0.10"]}, "initial-state_shifts_in_r²SCAN_of_the_cell's_107_O": {"mean_change_from_the_perfect_film_of_the_15_within_4_Å_eV": 0.16, "greatest_eV": {"here": 1.01, "at_the_same_sites_in_the_perfect_film": 0.94}, "number_over_+0.8_eV": {"here": 5, "at_the_same_sites_in_the_perfect_film": 5}}, "rough_addition_to_the_shifts_beside_the_defect_if_it_were_alone,_with_no_background_or_free_carriers,_as_a_point_charge_in_the_film's_calculated_static_permittivity_eV": 0.17, "mean_seconds_for_one_hole_on_16_vCPUs,_with_the_last_two_starting_from_r²SCAN's_orbitals": {"the start in PBEsol": 276, "r²SCAN": 442, "LAK": 563, "HSE06": 2490}, "run_times": ["r²SCAN ground state, with core levels and field gradients, in VASP, 2 runs (180 atoms): 553 to 672 s each on 16 vCPUs (AMD EPYC, Intel Xeon).", "single points with a core hole in r²SCAN, then LAK, then HSE06, in VASP, 2 runs (180 atoms): 3,758 to 3,787 s each on 16 vCPUs (AMD EPYC).", "LAK ground state, with core levels and field gradients, in VASP (180 atoms): 574 s on 16 vCPUs (AMD EPYC).", "HSE06 ground state, with core levels and field gradients, in VASP (180 atoms): 4,332 s on 16 vCPUs (Intel Xeon)."]}